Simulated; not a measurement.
{"formula": "Ca3MgAu2", "space_group": "Immm", "property": "electric field gradients and quadrupole couplings", "method": {"name": "r²SCAN", "program": "dft", "known_error": "These runs use's own PAW data, which differ from the ground state's."}, "notes": ["The gradients are for atoms at rest. Vzz is the tensor's principal value of largest size. A coupling is the size of eQVzz/h, for the isotope's tabulated quadrupole moment Q (Stone, IAEA, INDC(NDS)-0833, 2021). A site's number counts its element's sites in the structure's order.", "Spin–orbit coupling is left out, which can move the gradients at and beside Au. In our tests it moved some heavy elements' by next to nothing, and Bi's in Bi₂Se₃ by over half."], "caution": "Some of these results are doubtful; see the notes after them.", "structure": {"cell": {"a": 4.307, "b": 4.587, "c": 16.028}, "sites": [["Ca", "2a", 0, 0, 0], ["Ca", "4j", 0.5, 0, 0.3213], ["Mg", "2c", 0.5, 0.5, 0], ["Au", "4j", 0.5, 0, 0.1288]], "relaxed_in": "r²SCAN", "starting_structure": "a calculated one from the Alexandria database"}, "values": {"sites": {"Ca1": {"Vzz_1e21_V_per_m2": -1.7, "asymmetry": 0.86, "isotope": "43Ca", "quadrupole_coupling_size_MHz": 1.67, "highest_NQR_line_MHz": 0.33}, "Ca2": {"Vzz_1e21_V_per_m2": 0.08, "asymmetry": 0.94, "isotope": "43Ca", "quadrupole_coupling_size_MHz": 0.081, "highest_NQR_line_MHz": 0.016}, "Mg": {"Vzz_1e21_V_per_m2": 0.49, "asymmetry": 0.7, "isotope": "25Mg", "quadrupole_coupling_size_MHz": 2.34, "highest_NQR_line_MHz": 0.652}, "Au": {"Vzz_1e21_V_per_m2": 9.23, "asymmetry": 0.94, "Vzz_axis": "along a", "isotope": "197Au", "quadrupole_coupling_size_MHz": 122, "highest_NQR_line_MHz": 69.5}}}, "ground_state": {"method": "r²SCAN", "program": "dft", "energy_above_hull_meV_per_atom": 58, "magnetic_order": "none"}, "notes_on_the_results": {"notes": ["By Löwdin's projections in the DFT code, Au's d orbitals hold 9.72 electrons, and dxy + dx²−y² − (dxz + dyz)/2 − dz² is 0.00, with z along the axis of Vzz. These counts move charge from anions to cations, so they compare only between sites with like neighbours, and to about 0.03 electron. A positive imbalance makes Vzz more positive, but uneven p orbitals, which aren't counted, often outweigh it.", "The gradient at Au is less sure than the known error says. Those of linear gold(I) were 11 to 38% too small, and those of square-planar gold(III) up to 1.9 mm/s off, most of all where the measured one is near zero.", "At Ca1, Ca2 and Mg, a coarser mesh of k-points may change the gradient by up to a quarter, or by 0.04 × 10²¹ V/m² where it is small.", "Where the asymmetry is near 1, Vzz's sign and axis say little."]}, "run_times": {"this_property": ["r²SCAN single point with electric field gradients (6 atoms, 2,688 k-points): 2.2 min on 4 vCPUs (Intel Xeon).", "r²SCAN single point with electric field gradients on a coarser k-mesh as a check (6 atoms, 1,200 k-points): 28 s on 4 vCPUs (Intel Xeon).", "r²SCAN single point (6 atoms, 576 k-points): 23 s on 4 vCPUs (AMD EPYC).", "Together these used 12 vCPU-minutes."]}}